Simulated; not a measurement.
{"formula": "Mg6SnO8", "space_group": "Fm-3m", "property": "surface energy and band edges", "of": {"face": "(1 0 0)", "terminations": ["Mg2SnO4, with O at 2.04 Å beneath it as cut", "O, with Mg4O2 at 0.09 Å beneath it as cut"]}, "method": {"name": "r²SCAN on a slab, with HSE06 for the band edges that are marked so", "program": "dft", "known_error": "In our tests on ten faces, ionisation energies were on average 0.4 eV off in HSE06 and 0.8 in r²SCAN, and up to 1.1 and 1.7 too low (MgO), and seven faces' affinities 0.3 and 0.4 eV off on average, and up to 0.9 and 1.2; the surface energy is untested."}, "notes": ["The band edges are the crystal's own, and leave out the face's states in the gap, which either side may hold.", "The cut breaks 16.5 Mg–O (2.13 to 2.14 Å) and 2.7 Sn–O (2.04 Å) bonds per nm², for the two new faces together.", "The slab's two sides differ, so its energy and stress are their means, and any pair of numbers is in the order of the terminations.", "The slab is bare and stoichiometric. A learned potential (PET-OMat) chose its cut and starting positions, from which r²SCAN relaxed it, with its middle held. A reconstruction may have been missed.", "The values leave out spin–orbit coupling.", "The remaining notes are on the crystal's structure and ground state.", "The gap in r²SCAN is typically 20 to 30% too narrow, by our tests."], "structure": {"cell": {"a": 8.537}, "sites": [["Mg", "24d", 0, 0.25, 0.25], ["Sn", "4a", 0, 0, 0], ["O", "8c", 0.25, 0.25, 0.25], ["O", "24e", 0.2391, 0, 0]], "relaxed_in": "r²SCAN", "starting_structure": "a guess, made by putting other elements into a known structure and scaling its cell", "slab": {"atoms": 75, "thickness_A": 21.3, "surface_cell": {"a": 6.04, "b": 6.04, "gamma": 90.0}}}, "values": {"mean_surface_energy_J_per_m2": 1.04, "ionisation_energy_eV": [5.89, 5.87], "electron_affinity_eV": [1.23, 1.2], "ionisation_energy_hse06_eV": [6.51, 6.52], "electron_affinity_hse06_eV": [0.94, 0.95], "filled_surface_states_above_valence_top_eV": 0.36, "empty_surface_states_below_conduction_bottom_eV": 1.04, "mean_tensile_surface_stress_averaged_over_directions_N_per_m": 2.7, "outer_atoms_move_out_from_slab_middle_A": [{"Mg": -0.03, "Sn": 0.0, "O": 0.01}, {"O": 0.18}]}, "ground_state": {"method": "r²SCAN", "program": "dft", "energy_above_hull_meV_per_atom": 64, "magnetic_order": "none"}, "run_times": {"this_property": ["The learned potential PET-OMat, first guess at the structure, which DFT may not use (15 atoms): 8 s on 4 vCPUs (AMD EPYC).", "The learned potential PET-OMat, screening and relaxations of candidate slabs (at most 128 atoms, 8 faces): 6.1 min on 16 vCPUs (AMD EPYC).", "r²SCAN single point, 2 runs (75 atoms, 16 k-points, cell with vacuum): 20 to 26 s each on 16 vCPUs (AMD EPYC).", "r²SCAN single point, 3 runs: from 9 s (15 atoms, 96 k-points) to 37 s (45 atoms, 16 k-points, cell with vacuum) on 4 vCPUs (AMD EPYC), summing to 66 s.", "r²SCAN relaxation in a fixed cell, 2 runs (9 k-points, cell with vacuum, 4 steps): 13 s (45 atoms) and 14 s (75 atoms) on 16 vCPUs (AMD EPYC).", "r²SCAN single point with band energies (75 atoms, 16 k-points, bands at 10 k-points, cell with vacuum): 39 s on 16 vCPUs (AMD EPYC).", "r²SCAN single point with band energies, 2 runs (15 atoms, bands at 1 k-point): 7 s (3×3×3 k-mesh) and 7 s (4×4×4 k-mesh) on 4 vCPUs (AMD EPYC).", "HSE06 single point with band energies (15 atoms, 3×3×3 k-mesh, bands at 1 k-point): 12 s on 16 vCPUs (AMD EPYC).", "HSE06 single point (45 atoms, 4 k-points, cell with vacuum): 22 s on 16 vCPUs (AMD EPYC).", "Together these used 2.4 vCPU-hours."]}}